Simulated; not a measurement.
{"formula": "Hf2CTe", "space_group": "R3m", "property": "relaxed structure and formation energy", "method": {"name": "r²SCAN", "program": "dft", "known_error": "On compounds other than oxides and halides in our tests, it missed measured formation enthalpies by 0.06 eV per atom and volumes by 1.6% on average. Its competing phases and elements may have used any of our builds. Put on one zero, their energies agreed within 0.13 meV per atom in nine of ten, but about one magnetic run in fifty ended in another state."}, "notes": ["A learned potential took the relaxation's first steps, and DFT finished it. No distortion of lower symmetry was looked for, except any that an order of spins or orbitals brings, so the crystal may be unstable against one.", "The values with spin–orbit coupling rest on a further run, with no atom moved. All the others leave it out.", "The hull is built from a list of measured and predicted phases of these elements, in the same method. Most of those were relaxed by a learned potential and then loosely by DFT, which in a few left the potential's cell as it was.", "In our tests the cohesive energies of 22 transition metals missed by 0.4 eV per atom on average, and a compound carries its elements' errors in proportion.", "The states at the Fermi level are averaged over about 0.1 eV.", "A label such as Hf1 counts that element's sites, in the structure's order."], "values": {"formation_energy_eV_per_atom": -0.924, "energy_above_hull_meV_per_atom": 40, "cohesive_energy_eV_per_atom": 6.58, "band_gap_eV": 0.0, "states_at_fermi_level_per_eV_per_atom": 0.17, "unenhanced_sommerfeld_coefficient_mJ_per_K2_per_mol_of_atoms": 0.39, "density_g_per_cm3": 11.76, "volume_Å3_per_atom": 17.53, "magnetic_order": "none", "formation_energy_with_spin_orbit_eV_per_atom": -0.92, "band_gap_with_spin_orbit_eV": 0.0, "states_at_fermi_level_with_spin_orbit_per_eV_per_atom": 0.16, "dimensions_of_bonding": 3, "is_polar": true, "nearest_neighbours_Å": {"Hf–C": 2.3, "Hf–Te": 2.92}, "neighbours": {"Hf1": "3 C at 2.37 Å, 3 Te at 2.92 Å and 9 Hf (3 at 3.08 and 6 at 3.50 Å) [HfC₃Te₃ trigonal prism]", "Hf2": "3 C at 2.30 Å, 3 Te at 2.96 Å and 9 Hf (3 at 3.08 and 6 at 3.50 Å) [HfC₃Te₃ octahedron, angles 73 to 99°]", "C": "6 Hf (3 at 2.30 and 3 at 2.37 Å)", "Te": "6 Hf (3 at 2.92 and 3 at 2.96 Å) and 6 Te at 3.50 Å"}, "lowest_mixture_of_other_formulas": [{"formula": "Hf6C5", "space_group": "C2/m", "share_of_atoms": 0.55, "formation_energy_eV_per_atom": -1.04, "structure_is_from": "Alexandria"}, {"formula": "HfTe2", "space_group": "P-3m1", "share_of_atoms": 0.263, "formation_energy_eV_per_atom": -0.994, "structure_is_from": "the Materials Project"}, {"formula": "Hf3Te2", "space_group": "I4/mmm", "share_of_atoms": 0.188, "formation_energy_eV_per_atom": -0.698, "structure_is_from": "the Materials Project"}], "energy_above_that_mixture_meV_per_atom": 40}, "structure": {"cell": {"a": 3.504, "c": 19.783}, "sites": [["Hf", "3a", 0, 0, 0], ["Hf", "3a", 0, 0, 0.2157], ["C", "3a", 0, 0, 0.604], ["Te", "3a", 0, 0, 0.7734]], "relaxed_in": "r²SCAN", "before_relaxation": {"source": "a calculated one from the Alexandria database", "space_group": "R3m", "cell": {"a": 3.506, "c": 19.887}, "sites": [["Hf", "3a", 0, 0, 0], ["Hf", "3a", 0, 0, 0.2161], ["C", "3a", 0, 0, 0.6049], ["Te", "3a", 0, 0, 0.7736]]}}, "notes_on_the_results": {"notes": ["Through its 3 C and 3 Te, each Hf shares a face with 1 Hf, edges with 9 Hf, and corners with 9 Hf (Hf–C/Te–Hf 140 to 177°).", "The formation energy is relative to hcp Hf, graphite and trigonal Te.", "Another structure of this formula, one built by analogy with a form of Hf₂CS, in space group P6_3/mmc, lies 17 meV per atom below the crystal. That structure has a formation energy of −0.941 eV per atom and 17.5 Å³ per atom, and is listed with 8 atoms in its primitive cell. On its own mesh of k-points, that structure's gap is zero in r²SCAN.", "No lower state came from starting with parallel spins.", "Its electrons could fill whole bands, but these overlap the next by at least 1.05 eV."]}, "run_times": {"relaxation_and_ground_state": ["The learned potential PET-MAD, first guess at the structure, which DFT may not use (4 atoms): 10 s on 4 vCPUs (AMD EPYC).", "r²SCAN single point, 4 runs (4 atoms): from 8 s (500 k-points, light settings) to 17 s (500 k-points, spin-polarised, light settings) on 4 vCPUs (Intel Xeon), summing to 48 s.", "r²SCAN relaxation (4 atoms, 578 k-points, 7 steps): 22 s on 4 vCPUs (Intel Xeon).", "r²SCAN relaxation (4 atoms, 3,200 k-points, 5 steps): 26 s on 16 vCPUs (Intel Xeon).", "r²SCAN single point with band energies (4 atoms, 722 k-points, bands at 319 k-points): 32 s on 4 vCPUs (Intel Xeon).", "r²SCAN single point with density of states (4 atoms, 2,048 k-points): 33 s on 4 vCPUs (Intel Xeon).", "r²SCAN+SOC single point with density of states (4 atoms, 2,048 k-points): 22 s on 16 vCPUs (Intel Xeon).", "Together these used 22 vCPU-minutes."]}}